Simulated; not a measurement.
{"formula": "YZnIn", "space_group": "P-6m2", "property": "orbital make-up of the electronic states", "method": {"name": "r²SCAN, with Löwdin's projections of the states", "program": "our DFT code", "known_error": "In our tests on 61 crystals, our DFT code and VASP agreed within 0.05 eV on a centre and 1 point on a share nine times in ten, but another choice of orbitals often changes a share by 10 to 60% of itself, and typically moves a centre by 0.1 eV, or by 0.3 for an early metal's d and 0.7 for a metal's p."}, "notes": ["Our DFT code projects the states on free atoms' orbitals, made orthogonal by Löwdin's method, and our own script averages over energy, so counts and shares are approximate.", "A shell's centre is the mean energy of the middle 80% of its filled states, over all its element's atoms, and its marks are the means around their 10% and 90% points. Its count includes its share of the bonds, so a formally empty shell has one too.", "In our tests against measurement (in arXiv:1505.05245 and arXiv:2007.11150), r²SCAN put the d states of Zn and Cd 1.6 to 3.2 eV too high.", "Energies are from the Fermi level, and states are counted down to −17 eV. A shell may have gaps between its marks, so its centre is a mean and needn't be a level. Weight in a distant band can pull a mark far out, and the centre too.", "Densities of states are of both spins, and are converged to about 5%, except beside narrow peaks and in dips. Those at the Fermi level are averaged over about 0.1 eV, so beside a steep edge they take in its tail.", "The rest of the states lies in shells that aren't named, such as most elements' outer s, or in no orbital, as between the atoms. Most metals' empty p shells aren't projected on, so their neighbours' counts and shares take in part of that weight.", "The d shell of Y is wide enough to take in part of the neighbours' states, so its weight in the filled states and at the Fermi level can be too high.", "These states are calculated without spin–orbit coupling, which would split In 5p."], "caution": "The crystal's structure or ground state is in some doubt; see the notes after the results.", "values": {"filled_shells": {"Y 4d": {"electrons_per_atom": 2.3, "centre_eV": -1.93, "lower_mark_eV": -5.9, "upper_mark_eV": -0.2}, "Zn 3d": {"electrons_per_atom": 9.9, "centre_eV": -7.46, "lower_mark_eV": -7.7, "upper_mark_eV": -7.3}, "In 5s": {"electrons_per_atom": 1.2, "centre_eV": -6.16, "lower_mark_eV": -8.1, "upper_mark_eV": -2.9}, "In 5p": {"electrons_per_atom": 2.8, "centre_eV": -2.4, "lower_mark_eV": -5.8, "upper_mark_eV": -0.8}}, "states_at_the_fermi_level_per_eV_per_atom": 0.54, "mean_states_per_eV_per_atom_in_ranges_from_the_fermi_level": {"−1.5 to 0 eV": 0.54, "−0.3 to 0 eV": 0.55, "0 to 0.3 eV": 0.53, "0 to 1.5 eV": 0.39}, "shares_at_the_fermi_level_percent": {"Y 4d": 67, "In 5p": 17, "Zn 3d": 1, "In 5s": 1, "the rest": 15}, "states_at_the_fermi_level_per_eV_per_atom_of_its_element": {"Y 4d": 1.09, "Zn 3d": 0.014, "In 5s": 0.009, "In 5p": 0.27}}, "structure": {"cell": {"a": 4.629, "c": 3.65}, "sites": [["Y", "1a", 0, 0, 0], ["Zn", "1d", "1/3", "2/3", 0.5], ["In", "1f", "2/3", "1/3", 0.5]], "relaxed_in": "r²SCAN", "starting_structure": "a calculated one from the Alexandria database"}, "ground_state": {"method": "r²SCAN", "program": "our DFT code", "energy_above_hull_meV_per_atom": 56, "magnetic_order": "ferromagnetic", "kind_of_order_is_decided_in_this_method": false}, "notes_on_the_results": {"notes": ["Within 1.5 eV of the Fermi level the density of states, per eV and atom and averaged over about 0.1 eV, is highest (0.68) at the lower end of that range. Within 1.5 eV of the Fermi level it is lowest (0.29) at +1.25 eV.", "The remaining notes are on the crystal's structure and ground state.", "The crystal lies 56 meV per atom above another structure of this formula, one built by analogy with a form of ErZnGa, in space group P6_3mc.", "The magnetic order is undecided, since the lowest states are too close to rank with confidence. DFT often gives a metal weak moments that the real one lacks, so this one's may not be real."]}, "run_times": {"this_property": ["Our DFT code, r²SCAN single point with density of states, 2 runs (3 atoms, 4,608-point k-mesh for the density of states, spin-polarised): 77 s (2,535 k-points) and 1.8 min (810 k-points) on 4 vCPUs."]}}